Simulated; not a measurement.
{"formula": "C6H10N3O11P2Tb", "space_group": "C2/c", "property": "orbital make-up of the electronic states", "method": {"name": "r²SCAN+rVV10, with Löwdin's projections of the states", "program": "our DFT code", "known_error": "In our tests on 61 crystals, our DFT code and VASP agreed within 0.05 eV on a centre and 1 point on a share nine times in ten, but another choice of orbitals often changes a share by 10 to 60% of itself, and typically moves a centre by 0.1 eV, or by 0.3 for an early metal's d and 0.7 for a metal's p."}, "notes": ["Our DFT code projects the states on free atoms' orbitals, made orthogonal by Löwdin's method, and our own script averages over energy, so counts and shares are approximate.", "A shell's centre is the mean energy of the middle 80% of its filled states, over all its element's atoms, and its marks are the means around their 10% and 90% points. Its count includes its share of the bonds, so a formally empty shell has one too.", "What a shell has below the lowest energy that is counted, as in the 2s bands of N, O and F, is left out, so its count can be short.", "Energies are from the valence-band top, and states are counted down to −12 eV. A shell may have gaps between its marks, so its centre is a mean and needn't be a level. Weight in a distant band can pull a mark far out, and the centre too.", "The shares of the highest filled and the lowest empty state are means over any states that are degenerate with them. Those within 0.3 eV can differ, since a flatter band nearby can outweigh that state.", "The rest of the states lies in shells that aren't named, such as most elements' outer s, or in no orbital, as between the atoms. Most metals' empty p shells aren't projected on, so their neighbours' counts and shares take in part of that weight.", "The d shell of Tb is wide enough to take in part of the neighbours' states, so its weight in the filled states can be too high.", "The remaining notes are on the crystal's structure and ground state.", "Tb is calculated as trivalent, with its 4f electrons held in the core, so their moment and levels are left out. Its PAW file is pslibrary's, regenerated with an added f projector that was set by agreement with VASP.", "Tb's filled 4f level can really lie above the anions' bands, and narrow the gap greatly.", "The gap in r²SCAN+rVV10 is usually too narrow, unless a real 4f level lies inside it."], "structure": {"cell": {"a": 13.523, "b": 10.637, "c": 9.899, "beta": 107.71}, "sites": [["Tb", "4e", 0, 0.1369, 0.25], ["C", "8f", 0.141, 0.2368, 0.9259], ["C", "8f", 0.1776, 0.2549, 0.6963], ["C", "8f", 0.1821, 0.2361, 0.0841], ["P", "8f", 0.1529, 0.0985, 0.6188], ["O", "4e", 0, 0.5364, 0.25], ["O", "8f", 0.063, 0.3589, 0.3481], ["O", "8f", 0.0768, 0.0323, 0.677], ["O", "8f", 0.1178, 0.2233, 0.15], ["O", "8f", 0.1252, 0.1134, 0.4605], ["O", "8f", 0.2392, 0.4729, 0.3227], ["N", "4e", 0, 0.4209, 0.25], ["N", "8f", 0.2172, 0.2501, 0.8507], ["H", "8f", 0.086, 0.3151, 0.8965], ["H", "8f", 0.0969, 0.1496, 0.8936], ["H", "8f", 0.106, 0.31, 0.6655], ["H", "8f", 0.1833, 0.4345, 0.3528], ["H", "8f", 0.2341, 0.3029, 0.656]], "relaxed_in": "r²SCAN+rVV10", "starting_structure": "a measured one from the Crystallography Open Database"}, "values": {"filled_shells": {"Tb 5d": {"electrons_per_atom": 1.2, "centre_eV": -4.04, "lower_mark_eV": -7.6, "upper_mark_eV": -1.3}, "C 2p": {"electrons_per_atom": 2.6, "centre_eV": -5.25, "lower_mark_eV": -8.4, "upper_mark_eV": -1.9}, "P 3p": {"electrons_per_atom": 1.3, "centre_eV": -5.23, "lower_mark_eV": -8.1, "upper_mark_eV": -2.5}, "O 2p": {"electrons_per_atom": 4.8, "centre_eV": -3.04, "lower_mark_eV": -7.6, "upper_mark_eV": -0.8}, "N 2p": {"electrons_per_atom": 2.6, "centre_eV": -5.49, "lower_mark_eV": -8.6, "upper_mark_eV": -0.2}, "H 1s": {"electrons_per_atom": 0.6, "centre_eV": -5.23, "lower_mark_eV": -8.5, "upper_mark_eV": -2.0}}, "shares_within_0.3_eV_of_the_valence_band_top_percent": {"O 2p": 41, "N 2p": 32, "C 2p": 14, "H 1s": 7, "P 3p": 1, "Tb 5d": 1, "the rest": 4}, "shares_within_0.3_eV_of_the_conduction_band_bottom_percent": {"O 2p": 55, "N 2p": 38, "H 1s": 2, "C 2p": 1, "Tb 5d": 1, "the rest": 4}, "shares_of_the_highest_filled_state_percent": {"O 2p": 38, "N 2p": 32, "C 2p": 14, "H 1s": 9, "P 3p": 1, "the rest": 5}, "shares_of_the_lowest_empty_state_percent": {"O 2p": 53, "N 2p": 37, "H 1s": 3, "C 2p": 2, "Tb 5d": 1, "the rest": 5}}, "ground_state": {"method": "r²SCAN+rVV10", "program": "our DFT code", "energy_above_hull_meV_per_atom": 304, "magnetic_order_without_4f_moments": "none"}, "run_times": {"this_property": ["Our DFT code, r²SCAN+rVV10 single point with density of states (66 atoms, 3×3×3 k-mesh, 294-point k-mesh for the density of states): 2.3 min on 16 vCPUs (AMD EPYC)."]}}